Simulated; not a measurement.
{"subject": "Diffusion of one Cr adatom on Ag(110)", "series": ["Adatoms on Ag(110), in which the adatom changes", "Cr adatoms on metals' fcc (110) faces, in which the substrate's metal changes"], "substrate": "The cell has Ag₈₄ and one adatom, in 11.53 × 12.23 Å at 90°, and is 24.1 Å high. It was cut from the fcc crystal (a = 4.077 Å in r²SCAN+rVV10), with close-packed rows along x, and its lowest 36 atoms are held. The clean slab was relaxed in each semilocal method, also from one random shake, which found nothing lower by over 0.02 eV. No other reconstruction was tried, whatever the real face does.", "method": {"r²SCAN+rVV10": "Plane-wave PAW in the DFT code, with a cutoff of 510 eV (the middle of a smooth one), 3 × 3 k-points centred on Γ, Gaussian smearing of 0.15 eV extrapolated to zero, and a dipole correction. Spin is collinear, with a free moment. Each site and saddle is converged to 0.03 eV/Å on DFT's own forces, and each saddle's DFT curvature along its path is negative or nearly zero, unless a doubt says otherwise. Forces had an SCF tolerance of 1e-6 eV an atom, which is looser than the default. Each energy had the default, and the program's search for lower electronic states.", "PBEsol": "Converged in the same way at its own lattice constant (-0.6%), with a cutoff of 420 eV. Its points began at r²SCAN+rVV10's, and it had no search of its own for other sites or paths.", "RPBE": "Converged in the same way at its own lattice constant (+3.3%), with a cutoff of 420 eV. Its points began at r²SCAN+rVV10's, and it had no search of its own for other sites or paths.", "search": "The learned potential PET-OMat-S v1.0.0, corrected to this case's 22 r²SCAN+rVV10 points, proposed the structures. From 7 unlike places it found 1 site and traced 2 paths between sites, and 2 exchanges with one surface atom, of which DFT followed the lowest if it came within about 0.6 eV of the hops. Every energy here is DFT's, but which sites a saddle joins, and the stability of each point in other directions, rest on that corrected potential.", "left_out": "The energies have no zero-point or thermal part, and no spin–orbit coupling. The cell is neutral, and the surface has no defects but those named."}, "known_errors": ["Against 87 measured barriers on flat faces, mostly of metals, r²SCAN+rVV10's median error is 26% (0.08 eV), more often too high than too low, which misses our mark of 20%. Between cases that share an adatom or a substrate and differ by over 0.1 eV, it has the right order in 169 of 186 pairs, with a mean error of 47% of the mean difference. The measurements have errors too, and those of different laboratories sometimes differ severalfold. On the 67 that all three have, the median errors are 25% in r²SCAN+rVV10, 26% in PBEsol and 19% in RPBE.", "Against 26 measured adsorption energies of metal atoms, nearly all on metals, r²SCAN+rVV10's median error is 26% (0.53 eV; always guessing the measured median gives 15%), and it binds too strongly in 21. That misses our mark of 10%.", "A harder search from other starts, begun on another potential, was made for 24 random cases of this sort. It changed none of 31 barriers by over 0.03 eV, and 2 more had a value in only one of the searches. Rearranged structures are only met by chance, and it met one over 0.1 eV below the usual search's lowest in 1 of those cases. In one its lowest site was 1.6 eV (20%) higher.", "In 15 random cases on flat metals, two more layers with a finer k-mesh and more vacuum changed barriers by a mean of 0.01 eV (2% of their mean size) and at most 0.03 eV, and adsorption energies by a mean of 0.04 eV (1% or less of their mean size) and at most 0.14 eV. In 1 case the larger cell gave no barrier. In one more the two cells' lowest sites were unlike structures, 2.8 eV apart.", "In 11 random cases on flat metals, a wider cell changed barriers by a mean of 0.01 eV (3% of their mean size) and at most 0.07 eV, and adsorption energies by a mean of 0.04 eV (1% of their mean size) and at most 0.11 eV. In one more the two cells' lowest sites were unlike structures, 1.1 eV apart."], "meanings": "An adsorption energy is from the clean slab and the free atom, and is negative where the atom binds. A barrier for hopping is the highest saddle on the lowest route that was found from the adatom's lowest site to a copy of it, less that site's energy. A structure counts as rearranged, and not as a site, if an atom of the slab has left its place, or if the adatom lies over 2 Å below where it would touch the slab from above (by covalent radii). In an exchange the adatom takes a surface atom's place, and that atom becomes the adatom. Its barrier also counts from the lowest site.", "energies_eV": {"barrier for hopping, in the easiest direction": {"r²SCAN+rVV10": 0.221, "PBEsol": 0.245, "RPBE": 0.202}, "barrier for hopping, in any other direction": {"r²SCAN+rVV10": 1.019, "PBEsol": 1.167, "RPBE": 0.901}, "barrier for exchange with a surface atom": {"r²SCAN+rVV10": 0.241, "PBEsol": 0.26, "RPBE": 0.17}, "adsorption energy": {"r²SCAN+rVV10": -2.409, "PBEsol": -2.661, "RPBE": -1.906}}, "agreement_between_methods": ["The barrier for hopping spans 0.043 eV among these 3 methods, or 19% of their mean size.", "The adsorption energy spans 0.755 eV among these 3 methods, or 32% of their mean size.", "Of the easiest hop and exchange, exchange is lower in RPBE, while the two lie within 0.02 eV in r²SCAN+rVV10 and PBEsol.", "They agree on the sign of each energy that more than one of them gives."], "rates_per_second": {"about": "At 25, 100, 250 and 400 °C, for crossing one copy of that saddle from the site that its barrier counts from, by transition-state theory with no tunnelling or recrossing. Every method takes r²SCAN+rVV10's prefactors, which treat the adatom alone, on a held slab, as a quantum harmonic oscillator. The prefactors haven't been checked against measurements, and an error of 0.1 eV in a barrier changes a rate 49-fold at 25 °C and 5.6-fold at 400 °C.", "hopping, in the easiest direction": {"prefactor": "2.0e12, 2.0e12, 2.0e12, 2.0e12 (from vibrations of 2.4, 4.0 and 4.5 THz at the site, and 4.2 and 5.1 THz across the saddle)", "r²SCAN+rVV10": "3.7e8, 2.1e9, 1.5e10, 4.5e10", "PBEsol": "1.5e8, 9.9e8, 8.8e9, 3.0e10", "RPBE": "7.8e8, 3.8e9, 2.3e10, 6.2e10", "fastest_over_slowest": "5.3, 3.8, 2.6, 2.1"}, "hopping, in any other direction": {"prefactor": "3.8e12, 3.8e12, 3.8e12, 3.8e12 (from vibrations of 2.4, 4.0 and 4.5 THz at the site, and 2.7 and 4.3 THz across the saddle)", "r²SCAN+rVV10": "2.3e-5, 6.6e-2, 5.8e2, 8.9e4", "PBEsol": "7.2e-8, 6.6e-4, 2.2e1, 6.9e3", "RPBE": "2.3e-3, 2.6e0, 7.9e3, 6.8e5", "fastest_over_slowest": "3.1e4, 3.9e3, 3.7e2, 98"}, "exchange with a surface atom": {"prefactor": "2.0e12, 2.0e12, 2.0e12, 2.0e12 (assumed to be that for hopping in the easiest direction, so these rates may be tenfold off or more)", "note": "The barrier is under 3 kT from 400 °C in RPBE. The motion is then no longer by separate hops, and the rate is only a scale.", "r²SCAN+rVV10": "1.7e8, 1.1e9, 9.6e9, 3.2e10", "PBEsol": "8.1e7, 6.2e8, 6.3e9, 2.3e10", "RPBE": "2.7e9, 1.0e10, 4.7e10, 1.1e11", "fastest_over_slowest": "33, 16, 7.4, 4.7"}}, "routes_in_r²SCAN+rVV10": {"barrier for hopping, in the easiest direction": "The route runs along the close-packed rows. On the corrected potential the route has 1 move, of 2.9 Å, and advances by (-2.9, 0.0) Å.", "barrier for hopping, in any other direction": "The route runs across the close-packed rows. On the corrected potential the route has 1 move, of 4.1 Å, and advances by (0.0, 4.1) Å.", "barrier for exchange with a surface atom": "On the corrected potential the Ag atom that is pushed out ends 5.0 Å from where the adatom was, across the close-packed rows."}, "sites_and_saddles_in_r²SCAN+rVV10": {"lowest site": {"place": "a hollow of the trough", "nearest_neighbours_A": "1 Ag at 2.70, 4 Ag at 2.82", "height_over_the_clean_slab's_outermost_atom_A": 1.27, "most_displaced_atom_of_the_slab": "Ag, by 0.11 Å", "adatom's_Bader_charge_e": 0.53, "adatom's_Hirshfeld_moment_muB": 4.6, "cell's_moment_muB": 4.9, "change_in_the_work_function_eV": -0.19, "atoms_around_the_adatom_A": "Cr 0.00 0.00 0.00; Ag 0.00 0.00 -2.70; Ag 1.44 2.07 -1.26; Ag 1.44 -2.07 -1.26; Ag -1.44 2.07 -1.26; Ag -1.44 -2.07 -1.26; Ag -2.87 0.00 -2.56; Ag 2.88 0.00 -2.56"}, "saddle of the hop in the easiest direction": {"energy_over_the_lowest_site_eV": 0.221, "place": "a long bridge, in the trough", "nearest_neighbours_A": "2 Ag at 2.63, 2 Ag at 2.88", "height_over_the_clean_slab's_outermost_atom_A": 1.25, "most_displaced_atom_of_the_slab": "Ag, by 0.27 Å", "adatom's_Bader_charge_e": 0.52, "adatom's_Hirshfeld_moment_muB": 4.61, "cell's_moment_muB": 4.86, "change_in_the_work_function_eV": -0.2, "adatom's_rough_share_of_the_motion_along_the_path": 0.92, "atoms_around_the_adatom_A": "Cr 0.00 0.00 0.00; Ag 0.00 -2.30 -1.27; Ag 0.00 2.30 -1.27; Ag 1.41 0.00 -2.51; Ag -1.41 0.00 -2.51; Ag 2.84 -2.05 -1.22; Ag 2.84 2.05 -1.22; Ag -2.84 -2.05 -1.22; Ag -2.84 2.05 -1.22"}, "saddle of the hop in another direction": {"energy_over_the_lowest_site_eV": 1.019, "place": "a short bridge, on a row", "nearest_neighbours_A": "2 Ag at 2.68", "height_over_the_clean_slab's_outermost_atom_A": 2.21, "most_displaced_atom_of_the_slab": "Ag, by 0.04 Å", "adatom's_Bader_charge_e": 0.36, "adatom's_Hirshfeld_moment_muB": 5.09, "cell's_moment_muB": 5.48, "change_in_the_work_function_eV": -0.32, "adatom's_rough_share_of_the_motion_along_the_path": 0.98, "atoms_around_the_adatom_A": "Cr 0.00 0.00 0.00; Ag -1.48 0.01 -2.24; Ag 1.48 0.01 -2.24; Ag 0.00 -2.02 -3.53; Ag 0.00 2.05 -3.53; Ag -1.44 -4.06 -2.21; Ag 1.44 -4.06 -2.21; Ag -4.33 0.01 -2.21; Ag -1.44 4.08 -2.21; Ag 1.44 4.08 -2.21; Ag 4.33 0.01 -2.21"}, "saddle of the exchange": {"energy_over_the_lowest_site_eV": 0.241, "nearest_neighbours_A": "2 Ag at 2.68, 1 Ag at 2.73, 1 Ag at 2.92, 1 Ag at 2.97", "height_over_the_clean_slab's_outermost_atom_A": 1.0, "most_displaced_atom_of_the_slab": "Ag, by 1.00 Å, with its neighbours 1 Cr at 2.68, 1 Ag at 2.70, 1 Ag at 2.72, 1 Ag at 2.89, 1 Ag at 2.93, 1 Ag at 3.13 Å", "adatom's_Bader_charge_e": 0.55, "adatom's_Hirshfeld_moment_muB": 4.53, "cell's_moment_muB": 4.84, "change_in_the_work_function_eV": -0.11, "adatom's_rough_share_of_the_motion_along_the_path": 0.43, "atoms_around_the_adatom_A": "Cr 0.00 0.00 0.00; Ag 1.01 0.38 -2.46; Ag -0.50 -2.58 -0.53; Ag -0.48 2.49 -1.00; Ag -1.84 0.32 -2.25; Ag 2.25 -1.67 -0.97; Ag 2.37 2.33 -0.97; Ag -3.24 -1.74 -0.96; Ag -0.46 -1.71 -3.75"}, "end of the exchange": {"nearest_neighbours_A": "2 Ag at 2.82, 1 Ag at 2.83, 1 Ag at 2.85, 1 Ag at 2.86, 2 Ag at 2.89, 1 Ag at 2.91", "height_over_the_clean_slab's_outermost_atom_A": 0.04, "most_displaced_atom_of_the_slab": "Ag, by 2.82 Å, with its neighbours 1 Ag at 2.70, 1 Ag at 2.78, 1 Ag at 2.80, 1 Ag at 2.81, 1 Cr at 2.82 Å", "place": "in the place of the atom that it pushed out", "adatom's_Bader_charge_e": 0.64, "adatom's_Hirshfeld_moment_muB": 4.33, "cell's_moment_muB": 4.81, "change_in_the_work_function_eV": -0.07, "atoms_around_the_adatom_A": "Cr 0.00 0.00 0.00; Ag -1.49 -2.05 1.22; Ag 1.44 2.01 -1.36; Ag -1.44 2.02 -1.37; Ag 1.44 -2.05 -1.36; Ag 0.01 0.00 -2.86; Ag 2.89 -0.01 -0.04; Ag -2.89 0.02 -0.01; Ag -1.44 -2.05 -1.47; Ag 0.00 4.04 -0.04; Ag 2.88 -0.02 -2.86; Ag -2.89 0.00 -2.86; Ag 0.00 -4.09 -0.01"}}, "clean_surface": {"work_function_eV": {"r²SCAN+rVV10": 4.19, "PBEsol": 4.29, "RPBE": 3.98}, "top_layer's_d_band_centre_from_the_Fermi_level_eV": {"r²SCAN+rVV10": {"Ag": -4.32}}}, "free_atom": {"moment_muB": {"r²SCAN+rVV10": 6.0, "PBEsol": 6.0, "RPBE": 6.0}}, "run_times": ["r²SCAN+rVV10 relaxation of a bulk metal in the DFT code (1 atoms): 8 s on 8 vCPUs (AMD EPYC).", "r²SCAN+rVV10 relaxation of a clean slab (84 atoms): 518 s on 16 vCPUs (AMD EPYC).", "search for sites and paths on the learned potential PET-OMat-S v1.0.0 (85 atoms): 69 s on 8 vCPUs (Intel Xeon).", "r²SCAN+rVV10 single points that steer the search in the DFT code, 6 runs (85 atoms): 15 to 21 s each on one H100.", "search for sites and paths on the learned potential PET-OMat-S v1.0.0, corrected to the DFT points so far, 3 runs (85 atoms): 89 to 327 s each on 8 vCPUs (AMD EPYC, Intel Xeon).", "r²SCAN+rVV10 points that settle a minimum, and its search for lower states, in the DFT code, 2 runs (85 atoms): 38 to 42 s each on one H100.", "r²SCAN+rVV10 points that settle a saddle, and its search for lower states, in the DFT code, 4 runs (85 atoms): 50 to 73 s each on one H100.", "r²SCAN+rVV10 single point of a clean slab, with the search for lower states, in the DFT code (84 atoms): 33 s on one H100.", "r²SCAN+rVV10 states of a free atom in the DFT code (1 atoms): 31 s on 8 vCPUs (AMD EPYC).", "r²SCAN+rVV10 single points for the adatom's vibrations in the DFT code, 3 runs (85 atoms): 46 to 60 s each on one H100.", "PBEsol relaxation of a bulk metal in the DFT code (1 atoms): 8 s on 8 vCPUs (AMD EPYC).", "PBEsol relaxation of a clean slab, 2 runs (84 atoms): 24 to 316 s each on 16 vCPUs (AMD EPYC).", "PBEsol single point of a clean slab, with the search for lower states, in the DFT code (84 atoms): 492 s on 16 vCPUs (AMD EPYC).", "PBEsol states of a free atom in the DFT code (1 atoms): 10 s on 8 vCPUs (AMD EPYC).", "PBEsol points that settle a minimum, and its search for lower states, in the DFT code (85 atoms): 29 s on one H100.", "PBEsol points that settle a saddle, and its search for lower states, in the DFT code, 4 runs (85 atoms): 36 to 48 s each on one H100.", "RPBE relaxation of a bulk metal in the DFT code (1 atoms): 8 s on 8 vCPUs (AMD EPYC).", "RPBE relaxation of a clean slab, 2 runs (84 atoms): 24 to 328 s each on 16 vCPUs (AMD EPYC).", "RPBE single point of a clean slab, with the search for lower states, in the DFT code (84 atoms): 362 s on 16 vCPUs (AMD EPYC).", "RPBE states of a free atom in the DFT code (1 atoms): 10 s on 8 vCPUs (AMD EPYC).", "RPBE points that settle a minimum, and its search for lower states, in the DFT code (85 atoms): 32 s on one H100.", "RPBE points that settle a saddle, and its search for lower states, in the DFT code, 4 runs (85 atoms): 34 to 40 s each on one H100."]}